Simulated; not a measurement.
{"step": "AlH2(Me-amd)* → AlH(Me-amd)* + H*", "abbreviations": {"Me-amd": "N,N'-dimethylacetamidinate, C4H9N2"}, "face": "Ir(111)", "about": "Part of a network of reactions for the thermal atomic layer deposition of Ir on itself. The slab was cut from the crystal at rev-vdW-DF2's lattice (a = 3.859 Å), and is 11.1 Å thick, with its lowest 67% of atoms held. In rev-vdW-DF2's tests of this slab with Cl, CO and an adatom, a finer k-mesh than the energies' moved an energy of adsorption by up to 0.02 eV (1.0%), a wider cell (where the site was the same) by 0.05 eV (2.3%), and more held layers by 0.06 eV (2.9%), where the percentages are of those energies' mean size.", "method": "Plane-wave PAW DFT in our DFT code. rev-vdW-DF2 made the structures and vibrations, from starts that learned potentials proposed, and r²SCAN+rVV10, optB88-vdW and RPBE are single points on those structures. optB88-vdW is close kin to rev-vdW-DF2, so their agreement shows little, and RPBE has no dispersion, so it binds large fragments too weakly. A star marks what is adsorbed. Each fragment is alone in its cell on a clean face, where a film that grows is crowded and rough. Energies are electronic, with no zero-point energy unless they say so. The slab is Ir96, with its lowest 64 atoms held, in a cell of 1.03 nm² by 30 Å, with a dipole correction. Its k-mesh is 2×2 shifted for structures and 3×3 shifted for energies, which are extrapolated from a Gaussian smearing of 0.2 eV. Each energy had a search for lower electronic states. rev-vdW-DF2's also tested for a magnet, and the other methods have spin only where it found one. Wavenumbers are with the slab held still, so by the reduced mass the stretch of a bond to one of its atoms is too low, by up to about half where that atom is much the lighter. Reactants and products are each at their lowest found, and apart, from runs that aren't among those timed here. Free molecules and solids were relaxed in rev-vdW-DF2 too, in cells and meshes of their own, and each method has one cutoff for them and the slab. Atoms count as bonded within 1.22 times the sum of their covalent radii plus 0.1 Å, and hollows of different stacking aren't told apart.", "search": "The learned potential PET-MAD began 18 scans and 40 guesses with the bonds half made, and refined the lowest, which it also tried at 24 other places. Another learned potential climbed from 32 copies of the lowest tops. DFT tried 1 of the lowest paths, and a lower one may exist. Moves between sites and conformers are taken to be faster than the step. One calculator jumped between all these structures, which is the likely cause of any warning on its trajectory's energy.", "known_errors": ["Against 15 barriers of small molecules on Ru, Rh, Ir and NiAl, derived from measurements (three are those of functionals that match molecular beams, one of them RPBE), the mean absolute error was 0.41 eV (46% of the mean size) in rev-vdW-DF2, 0.50 (55%) in r²SCAN+rVV10, 0.35 (39%) in optB88-vdW and 0.16 (18%) in RPBE. On average rev-vdW-DF2 put the 7 from the gas 0.56 eV (77%) too low, the 5 splittings on the surface 0.29 eV (31%) too low and the 3 recombinations 0.28 eV (22%) too high. In rev-vdW-DF2, 29 differences between them of over 0.2 eV (0.87 on average) were 58% off, and 86% had the right sign. So rev-vdW-DF2 missed our pass mark (0.2 eV and 25%, with differences under 50% off and 85% right in sign). RPBE met it. Trends between faces are barely tested. No measured case had a halogen, a precursor or a large ligand, or was on Mo or a silicide.", "In all 26 whole reactions that were checked against tabulated enthalpies (of metal halides, carbonyls and RuO₄), all four methods put the way from the gaseous precursor to the film too far uphill, by a mean 1.6 to 1.9 eV a molecule (47% to 57% of the mean size). Their spread doesn't show this error, and how it's shared among the steps is unknown.", "A random 162 steps were searched again on PET-MAD alone, about three times as hard and from another seed. In rev-vdW-DF2 its top was over 0.1 eV lower (about 14% of a typical barrier) in 24, and that much higher in 11. Only 10 of the lower ones were converged saddles that lead to the products, and those were at most 0.5 eV lower.", "As a test of the program alone, VASP made r²SCAN+rVV10 single points on the same structures for 1099 steps of smaller fragments without spin. Its barriers differed from our DFT code's by a mean 0.004 eV (0.6% of their mean size), and by at most 0.03."], "outcome": "The top is a saddle that was converged on DFT's forces, with a negative curvature along its mode. DFT relaxations from its two sides gave the structures before and after it. Those could stop at 0.05 eV/Å, so either may be a shelf and no true minimum. The Al–H distance is already 2.07 Å in the minimum before this saddle, as such a bond is stretched in the reactant too.", "top_above_the_reactants_eV": {"rev-vdW-DF2": 0.1, "r²SCAN+rVV10": 0.13, "optB88-vdW": 0.12, "RPBE": 0.12, "range": "0.03 eV, 26% of their mean size (0.03 eV without RPBE)"}, "top_above_the_free_molecule_eV": {"rev-vdW-DF2": -4.06, "r²SCAN+rVV10": -4.67, "optB88-vdW": -3.93, "RPBE": -3.01, "range": "1.66 eV, 42% of their mean size (0.74 eV without RPBE)", "signs": "agree"}, "reaction_energy_eV": {"rev-vdW-DF2": -0.01, "r²SCAN+rVV10": 0.01, "optB88-vdW": -0.03, "RPBE": 0.02, "range": "0.05 eV, of values near zero (0.04 eV without RPBE)", "signs": "too near zero to tell"}, "rates": {"about": "By transition-state theory, at kT/h over the highest in free energy of the top and the two sides, with no tunnelling, diffusion or count of equivalent paths. Where two fragments meet, a constant is per site, and is to be multiplied by both coverages. The adsorbate's atoms vibrate harmonically on a rigid slab, with imaginary modes and those under 50 cm⁻¹ raised to that, which understates the entropy of what is loosely bound.", "°C": [200, 300, 400], "forward": {"rev-vdW-DF2_zero_point_change_to_the_top_eV": -0.06, "rev-vdW-DF2_prefactor_over_the_top_at_300_°C_per_s": "1.4e+13", "log10_rate_constant_per_s": {"rev-vdW-DF2": [12.7, 12.8, 12.9], "r²SCAN+rVV10": [12.4, 12.6, 12.7], "optB88-vdW": [12.5, 12.7, 12.8], "RPBE": [12.5, 12.7, 12.8], "range": [0.3, 0.2, 0.2], "range_without_RPBE": [0.3, 0.2, 0.2]}}, "backward": {"rev-vdW-DF2_zero_point_change_to_the_top_eV": -0.06, "rev-vdW-DF2_prefactor_over_the_top_at_300_°C_per_s": "1.2e+13", "log10_rate_constant_per_s": {"rev-vdW-DF2": [12.4, 12.5, 12.7], "r²SCAN+rVV10": [12.3, 12.5, 12.6], "optB88-vdW": [12.0, 12.2, 12.4], "RPBE": [12.5, 12.7, 12.8], "range": [0.5, 0.5, 0.4], "range_without_RPBE": [0.4, 0.3, 0.3]}}, "from_the_gas": {"about": "Of an ideal gas that is trapped at every collision, and then either leaves or takes this step, on 15 sites a nm².", "collisions_per_site_and_s_at_10_Pa": [7600.0, 6900.0, 6300.0], "log10_chance_per_collision": {"rev-vdW-DF2": [0.0, 0.0, 0.0], "r²SCAN+rVV10": [0.0, 0.0, 0.0], "optB88-vdW": [0.0, 0.0, 0.0], "RPBE": [0.0, 0.0, 0.0], "range": [0.0, 0.0, 0.0], "range_without_RPBE": [0.0, 0.0, 0.0]}}}, "in_rev-vdW-DF2": {"apart": {"AlH2(Me-amd)*": "Al to 3 Ir; H to 1 Ir (×2)", "AlH(Me-amd)*": "Al to 3 Ir; H to 1 Ir", "H*": "H to 1 Ir"}, "along_the_path": {"before": {"eV_against_the_top_on_the_structures_mesh": -0.1, "parting_Al1–H18_Å": 2.07, "bonded": "Al to 3 Ir; H to 1 Ir (×2)"}, "top": {"eV_against_the_top_on_the_structures_mesh": 0.0, "parting_Al1–H18_Å": 2.75, "bonded": "Al to 3 Ir; H to 1 Ir (×2)"}, "after": {"eV_against_the_top_on_the_structures_mesh": 0.0, "parting_Al1–H18_Å": 2.9, "bonded": "Al to 3 Ir; H to 1 Ir; H to 2 Ir"}}, "at_the_top": {"bonds_to_the_slab_Å": {"Al1–Ir(s)": [2.51, 2.51, 2.6], "H17–Ir(s)": [1.63], "H18–Ir(s)": [1.68]}, "own_bonds_Å": {"Al1–N6": 1.93, "C2–N6": 1.44, "Al1–C7": 2.35, "N6–C7": 1.34, "C7–C8": 1.49, "Al1–N12": 1.93, "C7–N12": 1.34, "N12–C13": 1.44}, "bader_charge_e": 1.16, "bader_charges_e": {"Al1": 2.26, "C2": 0.37, "N6": -1.36, "C7": 0.98, "C8": 0.02, "N12": -1.36, "C13": 0.37}, "work_function_eV": {"clean": 5.75, "with_it": 3.88}, "d_band_centre_of_the_bonded_atoms_when_clean_eV": -2.13, "largest_move_of_a_slab_atom_Å": 0.15, "wavenumbers_cm-1": "288i 36i 30 33 45 74 83 88 113 143 152 179 239 260 273 300 317 384 516 555 585 588 664 801 931 1011 1064 1087 1107 1125 1137 1259 1348 1384 1403 1417 1428 1441 1442 1442 1445 1502 1511 1702 1989 2897 2900 2941 2947 2957 2996 3002 3017 3054", "structure_Å": "Al1 0.00 0.00 2.03; C2 1.63 -1.94 3.99; H3 2.49 -1.57 4.58; H4 1.10 -2.71 4.58; H5 2.03 -2.43 3.09; N6 0.75 -0.87 3.57; C7 0.08 -0.04 4.38; C8 0.11 -0.06 5.87; H9 0.12 0.97 6.27; H10 -0.80 -0.55 6.25; H11 0.98 -0.61 6.25; N12 -0.65 0.81 3.65; C13 -1.49 1.86 4.16; H14 -1.93 2.40 3.31; H15 -2.33 1.47 4.77; H16 -0.93 2.59 4.77; H17 -1.72 -1.05 1.72; H18 0.52 2.60 1.33; Ir(s) -1.41 -0.84 0.13; Ir(s) 1.42 -0.84 0.03; Ir(s) 0.01 1.60 0.09"}}, "notes": ["No barrier was sought between the gas and its adsorbed state."], "doubts": ["Some of these results are doubtful; see the notes after them."], "notes_on_the_results": {"doubts": ["AlH2(Me-amd)* is 1.15 eV higher in rev-vdW-DF2 in the lowest pose found with no bond past the usual limit.", "AlH(Me-amd)* is 0.38 eV higher in rev-vdW-DF2 in the lowest pose found with no bond past the usual limit."]}, "run_times": ["a search for a fragment's poses with the learned potential PET-MAD (114 atoms): 1,094 s on 16 vCPUs (Intel Xeon).", "a search for a step's saddles with the learned potential PET-MAD (114 atoms): 1,260 s on 16 vCPUs (Intel Xeon).", "rev-vdW-DF2 search for a saddle and its ends in our DFT code, with the learned potential PET-MAD choosing the steps, 5 runs (114 atoms): 235 to 2,005 s each on 16 vCPUs (AMD EPYC, Intel Xeon).", "rev-vdW-DF2 relaxation of a slab in our DFT code (96 atoms): 58 s on 16 vCPUs (AMD EPYC).", "rev-vdW-DF2 single point on a slab in our DFT code, with a search for lower electronic states, 3 runs (96 to 114 atoms): 37 to 823 s each on 16 vCPUs (AMD EPYC).", "r²SCAN+rVV10 single point on a slab in our DFT code, with a search for lower electronic states, 2 runs (96 to 114 atoms): 276 to 483 s each on 16 vCPUs (AMD EPYC, Intel Xeon).", "optB88-vdW single point on a slab in our DFT code, with a search for lower electronic states, 2 runs (96 to 114 atoms): 70 to 120 s each on 16 vCPUs (AMD EPYC).", "RPBE single point on a slab in our DFT code, with a search for lower electronic states, 2 runs (96 to 114 atoms): 52 to 112 s each on 16 vCPUs (AMD EPYC, Intel Xeon).", "searches for saddles and their ends with a learned potential, and not DFT (114 atoms): 32 s on one shared H100.", "rev-vdW-DF2 force constants of an adsorbate by finite differences in our DFT code, 3 runs (114 atoms): 1,029 to 1,767 s each on 16 vCPUs (AMD EPYC, Intel Xeon)."]}